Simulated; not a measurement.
{"formula": "Sr3Al2O6", "space_group": "I4/mmm", "property": "surface energy and band edges", "of": {"face": "(0 0 1)", "termination": "O, with Sr at 0.21 Å beneath it as cut"}, "method": {"name": "r²SCAN on a slab, with HSE06 for the band edges that are marked so", "program": "dft", "known_error": "In our tests on ten faces, ionisation energies were on average 0.4 eV off in HSE06 and 0.8 in r²SCAN, and up to 1.1 and 1.7 too low (MgO), and seven faces' affinities 0.3 and 0.4 eV off on average, and up to 0.9 and 1.2; the surface energy is untested."}, "notes": ["The cut breaks 14.2 Sr–O (2.51 Å) bonds per nm², for the two new faces together.", "The slab is bare and stoichiometric. A learned potential (PET-OMat) chose its cut and starting positions, from which r²SCAN relaxed it, with its middle held. A reconstruction may have been missed.", "The remaining notes are on the crystal's structure and ground state.", "The gap in r²SCAN is typically 20 to 30% too narrow, by our tests."], "values": {"surface_energy_J_per_m2": 0.7, "ionisation_energy_eV": 3.65, "electron_affinity_eV": 1.01, "ionisation_energy_hse06_eV": 4.42, "electron_affinity_hse06_eV": 0.77, "gap_at_face_eV": 2.64, "tensile_surface_stress_averaged_over_directions_N_per_m": 1.7, "outer_atoms_move_out_from_slab_middle_A": {"O": -0.01}}, "structure": {"cell": {"a": 3.75, "c": 20.174}, "sites": [["Sr", "2a", 0, 0, 0], ["Sr", "4e", 0, 0, 0.1826], ["Al", "4e", 0, 0, 0.396], ["O", "4e", 0, 0, 0.307], ["O", "8g", 0, 0.5, 0.0858]], "relaxed_in": "r²SCAN", "starting_structure": "a calculated one from the Alexandria database", "slab": {"atoms": 33, "thickness_A": 30.3, "surface_cell": {"a": 3.75, "b": 3.75, "gamma": 90.0}}}, "ground_state": {"method": "r²SCAN", "program": "dft", "energy_above_hull_meV_per_atom": 43, "magnetic_order": "none"}, "run_times": {"this_property": ["The learned potential PET-OMat, first guess at the structure, which DFT may not use (11 atoms): 6 s on 4 vCPUs (Intel Xeon).", "The learned potential PET-OMat, screening and relaxations of candidate slabs, 3 runs (at most 128 atoms): from 48 s (1 face) to 5.3 min (13 faces) on 16 vCPUs (AMD EPYC), summing to 9.2 min.", "r²SCAN relaxation in a fixed cell (22 atoms, 25 k-points, cell with vacuum, 5 steps): 13 s on 4 vCPUs (Intel Xeon 6975P-C).", "r²SCAN single point, 2 runs: 4 s (11 atoms, 108 k-points) and 14 s (22 atoms, 36 k-points, cell with vacuum) on 4 vCPUs.", "r²SCAN relaxation in a fixed cell, 5 runs (cell with vacuum): from 9 s (33 atoms, 25 k-points, 2 steps) to 36 s (66 atoms, 10 k-points, 6 steps) on 16 vCPUs (AMD EPYC), summing to 1.8 min.", "r²SCAN single point, 7 runs: from 9 s (22 atoms, 16 k-points, cell with vacuum) to 32 s (33 atoms, 12 k-points, cell with vacuum) on 4 vCPUs (AMD EPYC), summing to 2.4 min.", "r²SCAN single point, 3 runs (12 k-points, cell with vacuum): from 20 s (55 atoms) to 27 s (66 atoms) on 16 vCPUs (AMD EPYC), summing to 67 s.", "r²SCAN single point with band energies, 3 runs (cell with vacuum): from 16 s (33 atoms, 36 k-points, bands at 23 k-points) to 62 s (66 atoms, 12 k-points, bands at 24 k-points) on 16 vCPUs (AMD EPYC), summing to 1.9 min.", "r²SCAN single point with band energies, 2 runs (11 atoms, bands at 1 k-point): 5 s (72 k-points) and 5 s (49 k-points) on 4 vCPUs (AMD EPYC).", "HSE06 single point with band energies (11 atoms, 72 k-points, bands at 1 k-point): 9 s on 16 vCPUs (AMD EPYC).", "HSE06 single point, 3 runs (cell with vacuum): from 18 s (22 atoms, 16 k-points) to 49 s (44 atoms, 4 k-points) on 16 vCPUs (AMD EPYC), summing to 1.8 min.", "Together these used 4.5 vCPU-hours.", "These runs were for 3 cuts of its faces together."]}}